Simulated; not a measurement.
{"formula": "Ba2B10O17", "space_group": "P-1", "property": "the gap in a hybrid made for molecules, with unscreened exchange at long range", "method": {"name": "a long-range corrected hybrid, starting from the crystal as relaxed in r²SCAN", "program": "dft", "settings": {"hybrid": "LC-wPBE"}, "run_in": "LC-ωPBE", "as_run": ["The DFT code calculated the crystal as relaxed in r²SCAN, with no atom moved, in LC-ωPBE, which has no exact exchange at short range and 100% at long range, on PBE."], "in_general": "CAM-B3LYP (Yanai et al., 2004) and LC-ωPBE (Vydrov and Scuseria, 2006) lack a crystal's screening. Spin–orbit coupling and zero-point motion are left out. Allowing for those, in our tests CAM-B3LYP's gaps were 1 to 3 eV too wide in semiconductors and main-group oxides, and LC-ωPBE's 4 to 5, reaching 5 and 7 with partly filled d shells. CAM-B3LYP was within about 1 eV in alkali halides and alkaline-earth fluorides. The DFT code gives the levels and the moments. Our own scripts find the band edges, taking levels between the k-mesh's points from a like hybrid of shorter range."}, "notes": ["The DFT code calculated the crystal as relaxed in r²SCAN, with no atom moved, in LC-ωPBE, which has no exact exchange at short range and 100% at long range, on PBE."], "structure": {"cell": {"a": 6.732, "b": 9.926, "c": 10.116, "alpha": 76.09, "beta": 82.74, "gamma": 72.88}, "sites": [["Ba", "2i", 0.2279, 0.4775, 0.2097], ["Ba", "2i", 0.2477, 0.0219, 0.278], ["B", "2i", 0.0142, 0.7686, 0.4742], ["B", "2i", 0.1356, 0.2497, 0.9798], ["B", "2i", 0.2164, 0.7069, 0.8839], ["B", "2i", 0.2365, 0.5045, 0.5308], ["B", "2i", 0.247, 0.1071, 0.6979], ["B", "2i", 0.2698, 0.9905, 0.9532], ["B", "2i", 0.2727, 0.7991, 0.6299], ["B", "2i", 0.3008, 0.3894, 0.7828], ["B", "2i", 0.3577, 0.2436, 0.4765], ["B", "2i", 0.5038, 0.729, 0.0108], ["O", "2i", 0.0509, 0.1337, 0.6602], ["O", "2i", 0.0706, 0.6654, 0.9774], ["O", "2i", 0.1343, 0.0976, 0.0087], ["O", "2i", 0.121, 0.6242, 0.4482], ["O", "2i", 0.1603, 0.3117, 0.8327], ["O", "2i", 0.1564, 0.7767, 0.7538], ["O", "2i", 0.1668, 0.2311, 0.4301], ["O", "2i", 0.1674, 0.8293, 0.5153], ["O", "2i", 0.2491, 0.498, 0.6675], ["O", "2i", 0.2949, 0.2629, 0.0552], ["O", "2i", 0.3216, 0.0087, 0.8155], ["O", "2i", 0.3642, 0.8659, 0.0396], ["O", "2i", 0.3462, 0.3953, 0.4693], ["O", "2i", 0.3976, 0.1577, 0.6145], ["O", "2i", 0.4157, 0.6702, 0.9194], ["O", "2i", 0.4742, 0.8022, 0.6258], ["O", "2i", 0.469, 0.374, 0.8519]], "relaxed_in": "r²SCAN", "starting_structure": "a measured one from the Crystallography Open Database"}, "values": {"band_gap_by_LC-ωPBE_in_eV": 13.28}, "notes_on_the_results": {"notes": ["Band gap (LC-ωPBE): 13.28 eV, indirect, from the zone-boundary point k = (0.5, 0, 0) to Γ. The least direct gap is 13.38 eV, at Γ. r²SCAN's own gap is 6.47 eV, and its least direct gap is 6.55 eV. Here k is in the reciprocal axes of the conventional cell."]}, "run_times": {"this_calculation": ["LC-ωPBE single point (58 atoms, 12 k-points): 5.4 min on 32 vCPUs (Intel Xeon).", "The DFT code, double-range-separated hybrid single point with band energies (58 atoms, 12 k-points, bands at 7 k-points): 6.6 min on 32 vCPUs (Intel Xeon).", "Together these used 6.4 vCPU-hours."]}}